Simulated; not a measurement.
{"formula": "Y3Ru4Si12", "space_group": "Cmce", "property": "electric field gradients and quadrupole couplings", "method": {"name": "r²SCAN", "program": "dft", "known_error": "In our tests on 74 crystals, 83 quadrupole couplings of various elements lay typically 10% from the measured ones, and within 25% four times in five, though small ones can be far off."}, "notes": ["The gradients are for atoms at rest. Vzz is the tensor's principal value of largest size. A coupling is the size of eQVzz/h, for the isotope's tabulated quadrupole moment Q (Stone, IAEA, INDC(NDS)-0833, 2021). A site's number counts its element's sites in the structure's order."], "caution": "Some of these results are doubtful; see the notes after them.", "values": {"sites": {"Y1": {"Vzz_1e21_V_per_m2": -2.72, "asymmetry": 0.02}, "Y2": {"Vzz_1e21_V_per_m2": 4.12, "asymmetry": 0.09}, "Ru1": {"Vzz_1e21_V_per_m2": -3.97, "asymmetry": 0.26, "Vzz_axis": "along a (towards a neighbouring Si)", "isotope": "101Ru", "quadrupole_coupling_size_MHz": 44.1, "highest_NQR_line_MHz": 13.1}, "Ru2": {"Vzz_1e21_V_per_m2": 4.14, "asymmetry": 0.81, "Vzz_axis": "at 90° to its shortest bond (to Si)", "isotope": "101Ru", "quadrupole_coupling_size_MHz": 46.1, "highest_NQR_line_MHz": 12.6}, "Si1": {"Vzz_1e21_V_per_m2": -2.55, "asymmetry": 0.77}, "Si2": {"Vzz_1e21_V_per_m2": -6.7, "asymmetry": 0.69}, "Si3": {"Vzz_1e21_V_per_m2": -4.07, "asymmetry": 0.53}, "Si4": {"Vzz_1e21_V_per_m2": -4.12, "asymmetry": 0.55}}}, "structure": {"cell": {"a": 18.462, "b": 8.107, "c": 8.111}, "sites": [["Y", "4a", 0, 0, 0], ["Y", "8e", 0.25, 0.2467, 0.25], ["Ru", "8d", 0.1689, 0, 0], ["Ru", "8f", 0, 0.127, 0.6273], ["Si", "8d", 0.2944, 0, 0], ["Si", "8f", 0, 0.1661, 0.3342], ["Si", "16g", 0.1171, 0.004, 0.7271], ["Si", "16g", 0.1171, 0.2271, 0.5053]], "relaxed_in": "r²SCAN", "starting_structure": "a calculated one from the Materials Project"}, "ground_state": {"method": "r²SCAN", "program": "dft", "energy_above_hull_meV_per_atom": 6, "magnetic_order": "none"}, "notes_on_the_results": {"notes": ["By Löwdin's projections, Ru1's d orbitals hold 7.62 electrons, and dxy + dx²−y² − (dxz + dyz)/2 − dz² is −0.11, with z along the axis of Vzz; Ru2's d orbitals hold 7.61 electrons, and dxy + dx²−y² − (dxz + dyz)/2 − dz² is +0.08, with z along the axis of Vzz. These counts move charge from anions to cations, so they compare only between sites with like neighbours, and to about 0.03 electron. A positive imbalance makes Vzz more positive, but uneven p orbitals, which aren't counted, often outweigh it.", "At Y1, Y2, Si1, Si2, Si3 and Si4, a coarser mesh of k-points may change the gradient by up to a quarter, or by 0.04 × 10²¹ V/m² where it is small.", "Where the asymmetry is near 1, Vzz's sign and axis say little."]}, "run_times": {"this_property": ["r²SCAN single point with electric field gradients, 2 runs (38 atoms): 15 s (90 k-points) and 24 s (200 k-points) on 16 vCPUs (AMD EPYC).", "r²SCAN single point (38 atoms, 144 k-points): 37 s on 16 vCPUs (AMD EPYC).", "Together these used 20 vCPU-minutes."]}}